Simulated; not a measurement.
{"formula": "Rb2KCeCl6", "space_group": "P2_1/c", "property": "band gap", "method": {"name": "HSE06, without phonons or spin–orbit coupling", "program": "dft", "known_error": "We have no test on such magnets, and in our tests on 44 magnetic insulators of 3d metals HSE06 missed the measured gap by 0.7 eV on average."}, "notes": ["Coordinates of k are in the reciprocal axes of the conventional cell.", "The remaining notes are on the crystal's structure and ground state.", "r²SCAN+U can choose the wrong magnetic order, or give one to a crystal that really has none."], "caution": "The crystal's structure or ground state is in some doubt; see the notes after the results.", "values": {"band_gap_eV": 4.87, "gap_type": "direct", "valence_top_at": "zone-boundary point k = (0.5, 0, 0)", "conduction_bottom_at": "zone-boundary point k = (0.5, 0, 0)", "least_direct_gap_eV": 4.87, "sizes_of_the_largest_moments_within_atomic_spheres_μB": {"Ce": 0.98}}, "structure": {"cell": {"a": 7.662, "b": 8.156, "c": 13.286, "beta": 124.03}, "sites": [["Rb", "4e", 0.2191, 0.073, 0.7464], ["K", "2a", 0, 0, 0], ["Ce", "2d", 0.5, 0, 0.5], ["Cl", "4e", 0.1551, 0.1842, 0.4467], ["Cl", "4e", 0.2566, 0.7179, 0.4346], ["Cl", "4e", 0.3803, 0.0451, 0.2635]], "relaxed_in": "r²SCAN+U (U = 1 eV on Ce)", "starting_structure": "a calculated one from the Alexandria database"}, "ground_state": {"method": "r²SCAN+U", "program": "dft", "energy_above_hull_meV_per_atom": 19, "band_gap_eV": 2.18, "magnetic_order": "ferromagnetic", "kind_of_order_is_decided_in_this_method": false}, "notes_on_the_results": {"notes": ["Both edges belong to the majority spin.", "The valence bands are as high at Γ, to within 0.01 eV.", "The remaining notes are on the crystal's structure and ground state.", "The magnetic order is undecided, since the lowest states are too close to rank with confidence. The spins lie 7.7 Å or more apart and hardly couple, so they would be paramagnetic at all but the lowest temperatures."]}, "run_times": {"this_property": ["HSE06 single point with band energies (20 atoms, 12 k-points, bands at 7 k-points, spin-polarised): 5.6 min on 32 vCPUs (Intel Xeon)."]}}